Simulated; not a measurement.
{"formula": "Zr4PtAu", "space_group": "P4/mcc", "property": "relaxed structure and formation energy", "method": {"name": "r²SCAN", "program": "our DFT code", "known_error": "On alloys and other crystals with few anions or none in our tests, it missed measured formation enthalpies by 0.05 eV per atom and volumes by 1.5% on average. Its competing phases and elements may have used any of our builds. Put on one zero, their energies agreed within 0.13 meV per atom in nine of ten, but about one magnetic run in fifty ended in another state."}, "notes": ["A learned potential took the relaxation's first steps, and DFT finished it. No distortion of lower symmetry was looked for, except any that an order of spins or orbitals brings, so the crystal may be unstable against one.", "The values with spin–orbit coupling rest on a further run, with no atom moved. All the others leave it out. In our tests on six compounds, our DFT code and VASP differed by 0.01 eV per atom on average in the coupling's effect on the formation energy.", "The hull is built from a list of measured and predicted phases of these elements, in the same method. Most of those were relaxed by a learned potential and then loosely by DFT, which in a few left the potential's cell as it was.", "In our tests the cohesive energies of 22 transition metals missed by 0.4 eV per atom on average, and a compound carries its elements' errors in proportion.", "The states at the Fermi level are averaged over about 0.1 eV.", "The formation energy is relative to ω-Zr (lower in r²SCAN than its usual form), fcc Pt and fcc Au.", "Our list of phases has no other structure of this formula, so none was compared."], "values": {"formation_energy_eV_per_atom": -0.613, "energy_above_hull_meV_per_atom": 40, "cohesive_energy_eV_per_atom": 5.92, "band_gap_eV": 0.0, "states_at_fermi_level_per_eV_per_atom": 0.94, "unenhanced_sommerfeld_coefficient_mJ_per_K2_per_mol_of_atoms": 2.21, "density_g_per_cm3": 10.09, "volume_Å3_per_atom": 20.76, "magnetic_order": "none", "formation_energy_with_spin_orbit_eV_per_atom": -0.634, "band_gap_with_spin_orbit_eV": 0.0, "states_at_fermi_level_with_spin_orbit_per_eV_per_atom": 0.98, "dimensions_of_bonding": 3, "is_polar": false, "nearest_neighbours_Å": {"Au–Au": 2.75, "Pt–Pt": 2.75, "Zr–Pt": 2.85}, "neighbours": {"Zr": "2 Pt at 2.85 Å, 2 Au at 2.92 Å and 11 Zr at 2.99 to 3.64 Å", "Pt": "2 Pt at 2.75 Å and 8 Zr at 2.85 Å", "Au": "2 Au at 2.75 Å and 8 Zr at 2.92 Å"}, "lowest_mixture_of_other_formulas": [{"formula": "Zr3Au", "space_group": "Pm-3n", "share_of_atoms": 0.667, "formation_energy_eV_per_atom": -0.375, "structure_is_from": "the Materials Project"}, {"formula": "ZrPt", "space_group": "Cmcm", "share_of_atoms": 0.333, "formation_energy_eV_per_atom": -1.207, "structure_is_from": "the Materials Project"}], "energy_above_that_mixture_meV_per_atom": 40}, "structure": {"cell": {"a": 6.727, "c": 5.507}, "sites": [["Zr", "8m", 0.1527, 0.3384, 0], ["Pt", "2a", 0, 0, 0.25], ["Au", "2c", 0.5, 0.5, 0.25]], "relaxed_in": "r²SCAN", "before_relaxation": {"source": "a calculated one from the Alexandria database", "space_group": "P4/mcc", "cell": {"a": 6.77, "c": 5.498}, "sites": [["Zr", "8m", 0.1518, 0.3389, 0], ["Pt", "2a", 0, 0, 0.25], ["Au", "2c", 0.5, 0.5, 0.25]]}}, "notes_on_the_results": {"notes": ["No lower state came from starting with parallel or opposed spins."]}, "run_times": {"relaxation_and_ground_state": ["The learned potential PET-MAD, first guess at the structure, which DFT may not use (12 atoms): 13 s on 4 vCPUs (AMD EPYC).", "Our DFT code, r²SCAN single point, 15 runs (12 atoms): from 9 s (128 k-points, light settings) to 36 s (128 k-points, spin-polarised, light settings) on 4 vCPUs, summing to 5.8 min.", "Our DFT code, r²SCAN single point, 3 runs (spin-polarised, light settings): from 12 s (12 atoms, 128 k-points) to 38 s (24 atoms, 64 k-points) on 16 vCPUs (AMD EPYC), summing to 68 s.", "Our DFT code, r²SCAN relaxation (12 atoms, 144 k-points, 5 steps): 11 s on 16 vCPUs (AMD EPYC).", "Our DFT code, r²SCAN single point with band energies (12 atoms, 160 k-points, bands at 108 k-points): 12 s on 16 vCPUs (AMD EPYC).", "Our DFT code, r²SCAN single point with density of states (12 atoms, 108 k-points, 864-point k-mesh for the density of states): 11 s on 16 vCPUs (AMD EPYC).", "Our DFT code, r²SCAN+SOC single point with density of states (12 atoms, 108 k-points, 864-point k-mesh for the density of states): 29 s on 16 vCPUs (AMD EPYC).", "Together these used 59 vCPU-minutes."]}}